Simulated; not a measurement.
{"series": "Knocking F, kicked with any ligands of its own, off Si₀.₅Ge₀.₅(100)-(2×1), with one H on each dimer atom, along the normal, after a modification (2 in the cell, or 1.6 per nm²)", "what_changes": "the modifier, and with it the site", "about": "These values are gathered from the members' own records, and the series may have further members that aren't given here. A pair of members is compared in the methods that have both. The methods disagree on it if two put it in opposite orders, each by more than any stated margin, and it's otherwise too close to tell if one is within that margin. Signs are counted likewise. A percentage is null where the mean size is within the margin. Agreement between methods doesn't show that they're right.", "quantities": [{"quantity": "the least kick that takes it off, in eV", "methods_and_checks": ["Molecular dynamics in r²SCAN in VASP, on few k-points, with each threshold found to within 3%. Where surfaces are compared, each has one site, chosen for its few bonds to the host, and beside a foreign atom if any is. It needn't be the easiest site. A group's atoms all get the same velocity, and the threshold for a recoil of just one of them could be quite different. A sample was searched again in other functionals. Three thresholds in r²SCAN were checked against electron-beam damage. A threshold's largest part is the energy to free an atom, which was checked by 24 elements' cohesive energies, without zero-point or spin–orbit terms. In r²SCAN those are a mean of 0.36 eV (6%) off, and the differences between elements 0.51 eV (25%), of which 94% have the right sign. The three thresholds meet the marks that were set beforehand, and those differences miss theirs, of 20%. Neither check has a surface of this sort, so it's unchecked."], "members": [{"member": "H replaced by F: F from atom 78, with 1 bond to Si", "r²SCAN": 6.65}, {"member": "added HF: F from atom 76, with 1 bond to Si", "r²SCAN": 7.74}]}, {"quantity": "the frozen removal energy, in eV", "methods_and_checks": ["In VASP, on few k-points. The energy to take the kicked atoms far away with every atom frozen, theirs and the slab's, as single points on the r²SCAN structure. The slab and the free atoms are each neutral, and each the lowest that a few starting spins led to. The other methods start from r²SCAN's electronic states, and only rVV10 has long-range dispersion. Nothing relaxes, so it's more than a desorption energy. It can't be measured."], "members": [{"member": "H replaced by F: F from atom 78, with 1 bond to Si", "r²SCAN": 5.85, "r²SCAN+rVV10": 5.89, "PBEsol": 6.21, "RPBE": 5.61, "HSE06": 5.74}, {"member": "added HF: F from atom 76, with 1 bond to Si", "r²SCAN": 6.28, "r²SCAN+rVV10": 6.33, "PBEsol": 6.61, "RPBE": 5.98, "HSE06": 6.16}], "agreement": {"margin": 0.1, "all methods": {"on_each_member's_sign": {"agree": 2, "disagree": 0}, "on_each_pair's_order": {"agree": 1, "disagree": 0}}, "r²SCAN+rVV10 against r²SCAN": {"on_each_member's_sign": {"agree": 2, "disagree": 0}, "on_each_pair's_order": {"agree": 1, "disagree": 0}, "mean_difference": 0.045, "mean_absolute_difference_as_percent_of_the_mean_size": 0.7, "mean_absolute_difference_in_changes_between_members_as_percent_of_their_mean_size": 2.3}, "PBEsol against r²SCAN": {"on_each_member's_sign": {"agree": 2, "disagree": 0}, "on_each_pair's_order": {"agree": 1, "disagree": 0}, "mean_difference": 0.345, "mean_absolute_difference_as_percent_of_the_mean_size": 5.7, "mean_absolute_difference_in_changes_between_members_as_percent_of_their_mean_size": 7.0}, "RPBE against r²SCAN": {"on_each_member's_sign": {"agree": 2, "disagree": 0}, "on_each_pair's_order": {"agree": 1, "disagree": 0}, "mean_difference": -0.27, "mean_absolute_difference_as_percent_of_the_mean_size": 4.5, "mean_absolute_difference_in_changes_between_members_as_percent_of_their_mean_size": 14.0}, "HSE06 against r²SCAN": {"on_each_member's_sign": {"agree": 2, "disagree": 0}, "on_each_pair's_order": {"agree": 1, "disagree": 0}, "mean_difference": -0.115, "mean_absolute_difference_as_percent_of_the_mean_size": 1.9, "mean_absolute_difference_in_changes_between_members_as_percent_of_their_mean_size": 2.3}}}]}